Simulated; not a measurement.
{"material": "amorphous Si₆₀Ca₄₀ oxynitride with 19% N", "family": "silicate glasses and oxynitrides", "design": {"base": "Si", "second": "Ca", "second_percent": 40, "third": null, "third_percent": 0, "fourth": null, "fourth_percent": 0, "nitrogen": 19}, "nominal_atomic_percent": {"Ca": 16.25, "N": 11.28, "O": 48.09, "Si": 24.38}, "method": "One cell of this glass, which learned potentials quenched from the melt and DFT then relaxed. One cell's values scatter about the glass's. Springs kept the hot anions from pairing. So fast a quench leaves more disorder than a real glass has, and the composition may really crystallise or unmix. VASP then calculated the cells in r²SCAN+rVV10 at one k-point, without spin. A cell counts as relaxed if no force is over 0.15 eV/Å. A learned potential proposes how the ions follow a strain or a field, and directions in which it slides are pinned. That can leave one cell's modulus a fifth too high. The moduli are Voigt's averages, an upper bound. Neighbours are counted within 1.32 times the cation's usual distance to its three nearest anions, and their means are over the cations. The mean bond length averages each kind of bond's median. The formation energy is from the elements' crystals and molecules, whose runs had their own cutoff and k-meshes, with no correction. The electrons' responses are plain r²SCAN's. The spectrum is of independent electrons on a finer mesh, with the empty bands raised by HSE06's shift. Tauc's line is fitted where α is 30,000 to 200,000 per cm, and no gap is given where it ends well below the cells' lowest transitions. The index is at 633 nm, from ε∞ in a finite field, with that spectrum's dispersion.", "check_against_measurements": {"summary": "Against measurements on dense films and bulk glasses of oxides and oxynitrides, this method's mean error, and its root-mean-square error in a change, were: density 1% low and 5% (45 cases); Young's modulus 18% low and 21% (29 cases); index 1% high and 3% (34 cases); dielectric constant κ 3% low and 37% (76 cases); Tauc gap 13% low and 23% (31 cases, and 1 with no value). Over amorphous materials of all sorts, they were 1% high and 2% for 50 bond lengths, and 1% high and 13% for 53 coordination numbers. No formation energy or thermal conductivity was compared.", "properties": {"density": {"bar": "met", "least_change_taken_as_resolved": "12%"}, "Young's modulus": {"bar": "missed, with an error in a change of 21% (23% among films), against a bar of 11% and 64% for predicting no change", "least_change_taken_as_resolved": "26%"}, "refractive index": {"bar": "missed, with an error in a change of 4.1% among films, against a bar of 3.5% and 19% for predicting no change", "least_change_taken_as_resolved": "7%"}, "dielectric constant κ": {"bar": "missed, with an error in a change of 37% (45% among films), against a bar of 15% and 90% for predicting no change", "least_change_taken_as_resolved": "57%"}, "Tauc gap": {"bar": "missed, with an error in a change of 23%, against a bar of 9% and 39% for predicting no change", "least_change_taken_as_resolved": "26%"}, "mean bond length": {"bar": "missed, with an error in a change of 2.7% among films, against a bar of 2% and 22% for predicting no change", "least_change_taken_as_resolved": "4%"}, "mean coordination number": {"bar": "missed, with an error in a change of 13% (15% among films), against a bar of 10% and 69% for predicting no change", "least_change_taken_as_resolved": "17%"}}}, "atoms_in_the_cell": {"Ca": 17, "N": 12, "O": 51, "Si": 26}, "density_g_per_cm3": 2.829, "youngs_modulus_gpa": 87.756, "mean_coordination": 4.884, "mean_bond_length_angstrom": 2.043, "formation_energy_ev_per_atom": -2.787, "static_dielectric_constant": 8.928, "refractive_index": 1.702, "tauc_gap_ev": 5.772, "bulk_modulus_gpa": 75.052, "shear_modulus_gpa": 33.62, "electronic_dielectric_constant": 2.841, "hse06_gap_between_levels_at_gamma_ev": 5.064, "failures": [], "structure_from_the_learned_potential": {"cubic_cell_side_angstrom": 11.234, "positions_angstrom": {"Ca": [[4.518, 7.963, 9.018], [3.979, 3.118, 6.118], [4.47, 8.638, 5.647], [0.545, 5.505, 10.6], [0.736, 0.694, 1.493], [2.603, 3.599, 1.497], [10.134, 2.448, 4.329], [9.157, 5.554, 2.603], [7.785, 6.767, 10.515], [1.21, 5.758, 6.187], [7.583, 1.392, 7.539], [5.477, 0.933, 4.682], [3.966, 0.376, 0.238], [5.832, 3.347, 2.332], [0.032, 3.176, 7.803], [7.62, 10.562, 10.368], [0.72, 8.795, 3.863]], "N": [[10.062, 8.311, 11.196], [7.124, 8.353, 5.726], [11.053, 9.61, 8.809], [2.045, 6.301, 4.07], [5.772, 10.299, 0.779], [4.124, 4.617, 7.818], [5.447, 3.139, 11.112], [4.738, 5.576, 5.295], [7.368, 1.335, 0.856], [6.536, 7.527, 1.333], [10.187, 5.151, 7.086], [7.533, 5.4, 5.906]], "O": [[3.316, 4.686, 10.447], [8.063, 3.123, 10.118], [5.774, 5.829, 10.008], [9.388, 0.869, 2.735], [4.915, 1.205, 7.017], [6.074, 3.265, 4.786], [10.944, 6.95, 2.954], [7.032, 11.09, 3.139], [9.222, 5.09, 0.28], [9.237, 0.473, 8.948], [6.393, 8.624, 10.138], [0.517, 9.909, 6.092], [0.886, 0.837, 4.907], [8.647, 9.907, 1.537], [9.868, 2.482, 0.734], [3.764, 4.27, 3.261], [9.04, 2.889, 6.344], [10.691, 6.92, 9.165], [1.507, 5.164, 8.509], [7.208, 11.137, 5.851], [5.778, 6.839, 7.407], [2.338, 2.815, 8.709], [3.316, 1.693, 4.529], [11.093, 9.957, 2.206], [4.957, 5.282, 1.204], [1.925, 7.804, 1.834], [8.38, 7.06, 7.91], [10.708, 3.683, 9.858], [0.619, 0.971, 9.175], [9.203, 9.823, 6.862], [2.143, 1.8, 11.211], [3.357, 0.504, 9.265], [1.151, 2.45, 2.979], [4.451, 6.96, 3.119], [2.457, 0.299, 6.967], [2.701, 9.936, 4.784], [1.449, 3.317, 5.599], [4.018, 8.302, 0.097], [1.206, 5.263, 1.482], [9.763, 4.594, 4.506], [3.289, 7.127, 6.963], [8.243, 3.217, 2.673], [10.512, 10.945, 11.132], [6.594, 5.471, 3.259], [9.02, 9.879, 4.312], [1.5, 8.049, 10.461], [2.272, 10.214, 0.707], [4.422, 9.841, 7.657], [10.768, 7.721, 6.78], [6.492, 1.075, 9.55], [5.022, 1.191, 2.278]], "Si": [[8.024, 9.755, 5.704], [11.154, 8.31, 9.949], [8.666, 2.022, 1.726], [5.705, 8.669, 0.413], [3.933, 0.129, 7.709], [1.808, 2.196, 4.449], [9.451, 3.643, 10.823], [1.196, 6.44, 2.58], [9.079, 4.513, 5.973], [10.167, 9.62, 0.944], [8.601, 10.649, 2.981], [1.775, 10.897, 5.664], [10.619, 11.163, 9.486], [6.254, 0.291, 1.745], [10.694, 9.324, 7.153], [6.28, 4.874, 4.838], [2.097, 1.511, 9.627], [7.25, 6.98, 6.657], [6.753, 2.236, 10.631], [4.425, 5.972, 6.935], [3.622, 5.736, 3.916], [2.871, 4.4, 8.857], [2.429, 8.633, 0.533], [5.667, 6.428, 2.176], [9.956, 6.624, 7.73], [4.999, 4.743, 10.849]]}}, "structure_relaxed_by_dft": {"cubic_cell_side_angstrom": 11.203, "positions_angstrom": {"Ca": [[4.502, 7.943, 9.001], [3.975, 3.092, 6.114], [4.465, 8.6, 5.624], [0.553, 5.49, 10.565], [0.714, 0.701, 1.5], [2.595, 3.595, 1.483], [10.112, 2.474, 4.288], [9.109, 5.599, 2.595], [7.77, 6.743, 10.469], [1.215, 5.737, 6.174], [7.537, 1.4, 7.502], [5.472, 0.923, 4.664], [3.948, 0.395, 0.262], [5.815, 3.335, 2.329], [0.023, 3.154, 7.767], [7.594, 10.538, 10.333], [0.7, 8.772, 3.884]], "N": [[10.062, 8.254, 11.178], [7.098, 8.317, 5.696], [11.026, 9.584, 8.787], [2.034, 6.294, 4.066], [5.743, 10.263, 0.795], [4.126, 4.595, 7.804], [5.403, 3.119, 11.089], [4.722, 5.557, 5.282], [7.347, 1.321, 0.844], [6.545, 7.496, 1.331], [10.153, 5.128, 7.07], [7.499, 5.377, 5.906]], "O": [[3.293, 4.68, 10.424], [8.025, 3.12, 10.096], [5.763, 5.808, 9.974], [9.383, 0.862, 2.716], [4.918, 1.203, 7.008], [6.057, 3.238, 4.772], [10.902, 6.951, 2.95], [7.04, 11.069, 3.134], [9.197, 5.084, 0.279], [9.198, 0.482, 8.924], [6.382, 8.602, 10.111], [0.513, 9.906, 6.078], [0.889, 0.842, 4.876], [8.621, 9.86, 1.524], [9.845, 2.471, 0.721], [3.753, 4.263, 3.241], [9.02, 2.875, 6.31], [10.676, 6.9, 9.13], [1.498, 5.152, 8.478], [7.185, 11.101, 5.825], [5.754, 6.83, 7.391], [2.333, 2.806, 8.681], [3.315, 1.688, 4.511], [11.052, 9.934, 2.22], [4.947, 5.272, 1.2], [1.919, 7.786, 1.833], [8.355, 7.044, 7.898], [10.678, 3.676, 9.815], [0.61, 0.974, 9.137], [9.169, 9.796, 6.85], [2.123, 1.797, 11.187], [3.349, 0.495, 9.252], [1.148, 2.468, 2.962], [4.447, 6.955, 3.116], [2.457, 0.32, 6.949], [2.705, 9.905, 4.775], [1.455, 3.319, 5.59], [4.017, 8.264, 0.11], [1.193, 5.25, 1.481], [9.723, 4.604, 4.482], [3.265, 7.101, 6.947], [8.218, 3.208, 2.661], [10.485, 10.906, 11.105], [6.574, 5.443, 3.255], [9.008, 9.82, 4.3], [1.525, 8.016, 10.419], [2.263, 10.194, 0.695], [4.406, 9.804, 7.635], [10.745, 7.703, 6.745], [6.452, 1.067, 9.517], [5.016, 1.186, 2.284]], "Si": [[8.0, 9.717, 5.685], [11.143, 8.284, 9.921], [8.643, 2.009, 1.714], [5.699, 8.638, 0.422], [3.928, 0.128, 7.698], [1.808, 2.204, 4.429], [9.424, 3.636, 10.788], [1.186, 6.43, 2.578], [9.047, 4.504, 5.955], [10.148, 9.575, 0.942], [8.607, 10.604, 2.97], [1.777, 10.881, 5.645], [10.582, 11.133, 9.459], [6.248, 0.284, 1.748], [10.664, 9.303, 7.135], [6.258, 4.85, 4.832], [2.084, 1.506, 9.601], [7.227, 6.959, 6.643], [6.718, 2.227, 10.6], [4.41, 5.952, 6.92], [3.608, 5.728, 3.906], [2.863, 4.388, 8.83], [2.429, 8.608, 0.532], [5.658, 6.412, 2.175], [9.934, 6.606, 7.704], [4.976, 4.726, 10.819]]}}, "run_times": ["melt and quench on the learned potential PET-MAD-S 1.6 (with VASP's single points, to correct its pressure), 6 runs (94 to 106 atoms): 3,851 to 8,976 s each on 4 vCPUs (AMD EPYC, Intel Xeon).", "r²SCAN+rVV10 relaxation in VASP, 6 runs (94 to 106 atoms): 440 to 2,496 s each on 16 vCPUs (AMD EPYC).", "r²SCAN response to a field in VASP, 4 runs (96 to 106 atoms): 1,685 to 2,084 s each on 16 vCPUs (AMD EPYC).", "r²SCAN+rVV10 force constants in VASP, 4 runs (96 to 106 atoms): 563 to 932 s each on 16 vCPUs (AMD EPYC).", "r²SCAN+rVV10 elastic constants in VASP, 6 runs (94 to 106 atoms): 946 to 1,177 s each on 16 vCPUs (AMD EPYC).", "HSE06 levels in VASP, 4 runs (96 to 106 atoms): 185 to 229 s each on 16 vCPUs (AMD EPYC).", "r²SCAN optical spectrum in VASP, 4 runs (96 to 106 atoms): 679 to 924 s each on 16 vCPUs (AMD EPYC)."]}